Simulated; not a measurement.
{"formula": "Rb2Ge2Se5", "space_group": "C2/c", "property": "orbital make-up of the electronic states", "method": {"name": "r²SCAN+rVV10, with Löwdin's projections of the states", "program": "our DFT code", "known_error": "In our tests on 61 crystals, our DFT code and VASP agreed within 0.05 eV on a centre and 1 point on a share nine times in ten, but another choice of orbitals often changes a share by 10 to 60% of itself, and typically moves a centre by 0.1 eV, or by 0.3 for an early metal's d and 0.7 for a metal's p."}, "notes": ["Our DFT code projects the states on free atoms' orbitals, made orthogonal by Löwdin's method, and our own script averages over energy, so counts and shares are approximate.", "A shell's centre is the mean energy of the middle 80% of its filled states, over all its element's atoms, and its marks are the means around their 10% and 90% points. Its count includes its share of the bonds, so a formally empty shell has one too.", "Energies are from the valence-band top, and states are counted down to −17 eV. A shell may have gaps between its marks, so its centre is a mean and needn't be a level. Weight in a distant band can pull a mark far out, and the centre too.", "The shares of the highest filled and the lowest empty state are means over any states that are degenerate with them. Those within 0.3 eV can differ, since a flatter band nearby can outweigh that state.", "The rest of the states lies in shells that aren't named, such as most elements' outer s, or in no orbital, as between the atoms. Most metals' empty p shells aren't projected on, so their neighbours' counts and shares take in part of that weight.", "These states are calculated without spin–orbit coupling, which would split Rb 4p and Se 4p.", "The remaining notes are on the crystal's structure and ground state.", "The gap in r²SCAN+rVV10 is typically 20 to 30% too narrow, by our tests."], "caution": "The crystal's structure or ground state is in some doubt; see the notes after the results.", "values": {"filled_shells": {"Rb 4p": {"electrons_per_atom": 6.0, "centre_eV": -10.33, "lower_mark_eV": -10.4, "upper_mark_eV": -10.2}, "Ge 4s": {"electrons_per_atom": 1.3, "centre_eV": -9.54, "lower_mark_eV": -14.0, "upper_mark_eV": -6.3}, "Ge 4p": {"electrons_per_atom": 2.3, "centre_eV": null, "lower_mark_eV": null, "upper_mark_eV": -2.2}, "Se 4p": {"electrons_per_atom": 4.6, "centre_eV": -1.84, "lower_mark_eV": -5.2, "upper_mark_eV": -0.3}}, "shares_within_0.3_eV_of_the_valence_band_top_percent": {"Se 4p": 96, "Ge 4p": 1, "the rest": 3}, "shares_within_0.3_eV_of_the_conduction_band_bottom_percent": {"Se 4p": 53, "Ge 4s": 29, "Ge 4p": 3, "the rest": 15}, "shares_of_the_highest_filled_state_percent": {"Se 4p": 98, "the rest": 2}, "shares_of_the_lowest_empty_state_percent": {"Se 4p": 41, "Ge 4s": 24, "the rest": 35}}, "structure": {"cell": {"a": 16.034, "b": 16.036, "c": 9.392, "beta": 106.86}, "sites": [["Rb", "8f", 0.1343, 0.0742, 0.1225], ["Rb", "8f", 0.1556, 0.3654, 0.3891], ["Ge", "8f", 0.0683, 0.2025, 0.6165], ["Ge", "8f", 0.1074, 0.3736, 0.9096], ["Se", "4e", 0, 0.5387, 0.25], ["Se", "4e", 0, 0.8888, 0.25], ["Se", "8f", 0.0417, 0.2843, 0.05], ["Se", "8f", 0.1223, 0.1228, 0.4656], ["Se", "8f", 0.1789, 0.2858, 0.7743], ["Se", "8f", 0.2113, 0.4489, 0.0735]], "relaxed_in": "r²SCAN+rVV10", "starting_structure": "a calculated one from the Materials Project"}, "ground_state": {"method": "r²SCAN+rVV10", "program": "our DFT code", "energy_above_hull_meV_per_atom": 0, "magnetic_order": "none"}, "notes_on_the_results": {"notes": ["Part of Ge 4p lies far down, among the s bands, which pull its lower mark down to −12.8 eV, and can pull its centre too, which comes out at −5.41 eV, so neither is given as a value.", "The highest energy at which Rb 4p holds most of the states is −10.18 eV, and the next band begins 2.25 eV above that.", "The remaining notes are on the crystal's structure and ground state.", "Learned potentials relaxed some other structures of this formula and put them higher, and DFT didn't calculate them, so one may still be lower."]}, "run_times": {"this_property": ["Our DFT code, r²SCAN+rVV10 single point with density of states (36 atoms, 3×3×3 k-mesh, 175-point k-mesh for the density of states): 5.5 min on 16 vCPUs (Intel Xeon)."]}}